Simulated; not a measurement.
{"formula": "InSe", "space_group": "R3m", "property": "band gap's change with temperature", "method": {"name": "the non-adiabatic theory of Allen, Heine and Cardona, with r²SCAN's electrons and harmonic phonons from displaced atoms in a supercell", "program": "VASP 6.6.1, with our DFT code for the Born charges and the electronic permittivity; UPET 0.3.1 for the learned potentials; phonopy 4.13.0 to test the phonons; and our own scripts for the force constants, the longest polar waves and Fröhlich's estimate", "known_error": "In our tests on tetrahedral group IV, III–V and II–VI semiconductors, 12 slopes near 300 K were typically 12% off measurement, mostly too gentle, and 15 zero-point shifts 40% off (most against the values in Miglio et al., arXiv:2011.12765), mostly too large in size, but other crystals may err far more: in LiH the method missed nearly all of the gap's measured fall from 0 to 300 K."}, "notes": ["The phonons were calculated in one supercell, of 108 atoms and with one wave vector for its electrons, and interpolated to a mesh of 28×28×28, with a correction for longer polar waves.", "The interpolation has the atoms' dipoles but not their quadrupoles, which overstates the piezoelectric coupling to sound, and can steepen the gap's fall by a few hundredths of a meV/K.", "Each shift, and each change of the cell, is from the static crystal, whose atoms are at rest. A band edge's shift is positive upward in energy. The edges' wave vectors are the ground state's, and a real or warm crystal may order its valleys otherwise. Excitons, spin–orbit coupling and the phonons' anharmonicity are left out.", "The vibrations are calculated without rVV10, in the cell that was relaxed with it.", "In our tests on layered HfS₂ and MoSe₂, the gap's fall from 0 to 300 K at a fixed lattice was a fifth and a half of the measured one (PMC9502516 and PMC8978178), and the expansion made both misses larger.", "Fröhlich's binding, αħω, is what the field of the polar phonons alone would give a carrier at its band edge, and is only for comparison. Its mass is the square of the mean of √m over directions and over the edge's bands, a polar phonon's energy from the edge.", "A band edge's k is in the reciprocal vectors of the cell that is given."], "caution": "Some of these results are doubtful; see the notes after them.", "structure": {"cell": {"a": 4.019, "c": 25.252}, "sites": [["In", "3a", 0, 0, 0], ["In", "3a", 0, 0, 0.1103], ["Se", "3a", 0, 0, 0.2832], ["Se", "3a", 0, 0, 0.4938]], "relaxed_in": "r²SCAN+rVV10", "starting_structure": "a calculated one from the Materials Project"}, "values": {"slope_at_300_K_meV_per_K": null, "zero_point_shift_meV": null, "shift_at_300_K_meV": null}, "ground_state": {"method": "r²SCAN+rVV10", "program": "our DFT code", "energy_above_hull_meV_per_atom": 0, "band_gap_eV": 0.8, "magnetic_order": "none"}, "notes_on_the_results": {"notes": ["No value is given.", "In r²SCAN a phonon branch is imaginary or nearly so between the wave vectors that were calculated.", "Either the crystal is close to a distortion or the interpolation fails, and harmonic averages can't be trusted.", "The run's numbers follow all the same, and may be far off.", "At a fixed lattice, zero-point motion moves the valence edge (at the zone-boundary point k = (0, 0, 1.5)) by +18 meV and the conduction edge (at the zone-boundary point k = (0, 0, 1.5)) by −24, and so the gap by −42.", "At 300 K these are +40, −98 and −138 meV.", "For comparison, the long-range field of polar phonons alone would bind a hole by 15 meV (α = 0.57, with ⟨√m⟩² = 0.44 electron masses), and an electron by 7 meV (α = 0.27, with ⟨√m⟩² = 0.12 electron masses).", "That is Fröhlich's αħω, with ε∞ = 7.2, ε₀ = 9.7 and a mean polar phonon of 26 meV.", "The phonons' mean energy is 16 meV.", "The atoms' root mean square displacements along one axis at 0 and 300 K are, in pm: Se 4.6 and 13.0; In 4.4 and 13.4.", "The thermal expansion is left out, since in the learned potential PET-OMAD, which relaxes the structure in place of DFT, some modes change so steeply with strain that the approximation fails by 300 K, as it does near a soft mode or in a very anharmonic crystal.", "Taken at face value it gives a mean linear coefficient of 35.4 × 10⁻⁶/K.", "Without the expansion there are no totals.", "At a fixed lattice, the gap changes by −0.400 meV/K near 300 K.", "None of these shifts is settled.", "Halving that mesh moves the shifts at 0 and 300 K by 4 and 9 meV, and the slope by 0.05 meV/K.", "Some phonons come out imaginary or next to zero from the interpolation, and the imaginary ones are left out.", "In VASP's runs for the vibrations, the gap between the wave vectors of the ground state's edges is 0.82 eV before any shift.", "The learned potential has no dispersion forces, which layers, chains and molecules need, and that may be why its expansion fails.", "The modes that slide and bend the layers are therefore rough, and so is the slope, which they feed.", "The remaining notes are on the crystal's structure and ground state.", "At its size, the gap in r²SCAN+rVV10 is typically 20 to 40% too narrow, by our tests, and can be under half the real one."]}, "run_times": {"this_property": ["Our DFT code, r²SCAN single point (4 atoms, 242 k-points): 5 s on 4 vCPUs (AMD EPYC).", "Our DFT code, r²SCAN DFPT permittivity and Born charges with their ground state (4 atoms, 242 k-points, 2,304-point k-mesh for the field's response in a reduced basis): 5.3 min on 16 vCPUs (AMD EPYC).", "The learned potential PET-OMAD, relaxation, and quasi-harmonic phonons in supercells (4-atom unit cell): 37 s on 4 vCPUs (AMD EPYC)."]}}